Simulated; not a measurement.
{"formula": "Hf2FeGa3", "space_group": "P6_3/mmc", "property": "altermagnetism and spin splitting", "method": {"name": "r²SCAN", "program": "dft", "known_error": "Its classing of a given order agreed with a second analysis for all 137 antiferromagnets in our tests, so it is as sure as the calculated order and structure."}, "notes": ["The values leave out spin–orbit coupling.", "The remaining notes are on the crystal's structure and ground state.", "r²SCAN puts the magnetic metals Cr, Fe and Co too low in energy beside many of their compounds, so one that has been made can seem unstable, most of all where that element is among its competing phases.", "r²SCAN can give a metal moments that are too large, or that the real one lacks, and can choose the wrong order."], "caution": "The crystal's structure or ground state is in some doubt; see the notes after the results.", "structure": {"cell": {"a": 5.163, "c": 8.311}, "sites": [["Hf", "4f", "1/3", "2/3", 0.0587], ["Fe", "2a", 0, 0, 0], ["Ga", "6h", 0.8319, 0.6638, 0.25]], "relaxed_in": "r²SCAN", "starting_structure": "a calculated one from the Alexandria database"}, "values": {"is_altermagnet": false, "largest_spin_moment_within_a_sphere_μB": 2.49, "best_other_order_less_best_altermagnet_meV_per_magnetic_atom": -63}, "ground_state": {"method": "r²SCAN", "program": "dft", "energy_above_hull_meV_per_atom": 34, "magnetic_order": "antiferromagnetic"}, "notes_on_the_results": {"notes": ["In the calculated order, spins are opposed in all of the Fe–Fe pairs at 4.16 Å and in 2/3 at 5.16 Å. The real crystal's pattern can be another.", "It isn't an altermagnet, since a translation takes one spin's atoms to the other's, which makes the two spins' bands the same at every k-point. Of the orders that were searched, the best altermagnet lies 63 meV per Fe higher. That compares the best order of each sort on the structure and k-points of the search's rougher runs, and so leaves out what each gains by relaxing.", "The remaining notes are on the crystal's structure and ground state.", "A non-collinear magnetic order, of which none was calculated, is likely to be lower."]}}